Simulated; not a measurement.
{"formula": "Zn2Pt3O8", "space_group": "C2/m", "property": "dielectric response", "method": {"name": "r²SCAN perturbation theory, at 0 K", "program": "dft", "known_error": "In our tests against measurements, in r²SCAN, electronic permittivities over 5, in transition metals' compounds, were typically 16% too high (12 crystals), and static ones under 20 in those compounds were 13% off (10, mostly measured at room temperature)."}, "notes": ["The indices and the reflectance, at normal incidence, hold well below the gap and above the vibrations, and the polarisability is by Clausius and Mossotti's relation. A single permittivity is a mean over directions, and the single index and the reflectance follow from the mean electronic permittivity. The principal indices are listed lowest first, and the birefringence is their spread.", "Tensors have x along a and y in the plane of a and b, and a Born tensor is that of the atom at its site's listed position, with a row for each direction of the field. An element's sites are numbered in the structure's order.", "The listed frequencies are harmonic, at Γ and transverse, with each degenerate set given once. Stability away from Γ wasn't calculated.", "The values leave out spin–orbit coupling.", "The remaining notes are on the crystal's structure and ground state.", "The gap of an oxide of Zn, Cd, In or tetravalent Sn in r²SCAN is often half the real one."], "caution": "Some of these results are doubtful; see the notes after them.", "structure": {"cell": {"a": 9.559, "b": 6.022, "c": 5.319, "beta": 100.87}, "sites": [["Zn", "4i", 0.3056, 0, 0.9224], ["Pt", "2a", 0, 0, 0], ["Pt", "4h", 0, 0.2509, 0.5], ["O", "4i", 0.1049, 0, 0.3643], ["O", "4i", 0.3935, 0, 0.6225], ["O", "8j", 0.1224, 0.2273, 0.8569]], "relaxed_in": "r²SCAN", "starting_structure": "a calculated one from the Alexandria database"}, "values": {"static_permittivity": 11.1, "electronic_permittivity": 6.37, "ionic_permittivity": 4.76, "refractive_index": 2.52, "principal_refractive_indices": [2.19, 2.626, 2.722], "birefringence": 0.532, "reflectance_below_the_gap": 0.187, "electronic_polarisability_Å3_per_formula_unit": 23.0, "static_permittivity_tensor": [[10.5, 0, 1.4], [0, 11.0, 0], [1.4, 0, 11.9]], "electronic_permittivity_tensor": [[4.83, 0, -0.28], [0, 6.9, 0], [-0.28, 0, 7.38]], "born_charges_e": [{"site": "Zn", "mean": 2.52, "tensor": [[2.9, 0, 0.22], [0, 2.32, 0], [0.21, 0, 2.35]]}, {"site": "Pt1", "mean": 2.81, "tensor": [[1.87, 0, -1.36], [0, 2.45, 0], [-1.31, 0, 4.12]]}, {"site": "Pt2", "mean": 3.09, "tensor": [[1.27, 0, 0.15], [0, 4.23, 0], [-0.09, 0, 3.77]]}, {"site": "O1", "mean": -1.71, "tensor": [[-0.74, 0, 0.43], [0, -2.22, 0], [0.24, 0, -2.16]]}, {"site": "O2", "mean": -1.68, "tensor": [[-1.31, 0, 0.59], [0, -2.4, 0], [0.84, 0, -1.32]]}, {"site": "O3", "mean": -1.82, "tensor": [[-1.53, -0.42, -0.36], [-0.59, -1.58, 0.18], [-0.27, 0.4, -2.35]]}], "infrared_active_frequencies_cm-1": [136, 139, 149, 190, 194, 263, 312, 351, 441, 509, 524, 544, 554, 565, 585, 592, 619, 663], "permittivity_that_each_adds": [1.25, 0.49, 0.52, 0.25, 0.09, 0.03, 0.02, 0.01, 0.1, 0.56, 0.24, 0.19, 0.06, 0.21, 0.27, 0.24, 0.09, 0.14], "other_optical_frequencies_cm-1": [116, 145, 169, 179, 207, 255, 294, 305, 408, 511, 524, 535, 545, 582, 595, 606, 625, 682], "highest_polar_longitudinal_frequency_cm-1": 699}, "ground_state": {"method": "r²SCAN", "program": "dft", "energy_above_hull_meV_per_atom": 40, "magnetic_order": "none"}, "notes_on_the_results": {"notes": ["The k-mesh may be coarse for the vibrations. It wasn't refined further, since a small error in their forces would change the static permittivity by under 4%.", "Of the 4.76 that the ions add to the mean permittivity, 1.25 comes from the vibration at 136 cm⁻¹ (kinetic energy 50% Zn, 38% Pt and 13% O), 0.56 from that at 509 cm⁻¹ (91% O) and 0.52 from that at 149 cm⁻¹ (46% Pt, 43% Zn and 11% O). The polar vibrations' mean frequency, weighted by what each adds and taken over inverse squares, is 189 cm⁻¹.", "The lowest optical vibration's kinetic energy is 98% Zn, and the highest one's 97% O.", "The structure's symmetry forbids piezoelectricity."]}, "run_times": {"this_property": ["r²SCAN DFPT Γ-point phonons, permittivity and Born charges with their ground state (13 atoms, 5×5×5 k-mesh, further k-points of its own for the field's response): 51 s on 16 vCPUs (Intel Xeon)."]}}